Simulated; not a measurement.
{"formula": "Gd3Pd2", "space_group": "P2_1/c", "property": "relaxed structure and formation energy", "method": {"name": "r²SCAN", "program": "dft", "known_error": "On alloys and other crystals with few anions or none in our tests, it missed measured formation enthalpies by 0.05 eV per atom and volumes by 1.5% on average. Its competing phases and elements may have used one too. Put on one zero, their energies agreed within 0.13 meV per atom in nine of ten, but about one magnetic run in fifty ended in another state."}, "notes": ["A learned potential took the relaxation's first steps, and DFT finished it. No distortion of lower symmetry was looked for, except any that an order of spins or orbitals brings, so the crystal may be unstable against one.", "The hull is built from a list of measured and predicted phases of these elements, in the same method. Most of those were relaxed by a learned potential and then loosely by DFT, which in a few left the potential's cell as it was.", "In our tests the cohesive energies of 22 transition metals missed by 0.4 eV per atom on average, and a compound carries its elements' errors in proportion.", "The states at the Fermi level are averaged over about 0.1 eV.", "A label such as Gd1 counts that element's sites, in the structure's order.", "r²SCAN can choose the wrong magnetic order in a metal."], "caution": "Some of these results are doubtful; see the notes after them.", "values": {"formation_energy_eV_per_atom": -0.658, "energy_above_hull_meV_per_atom": 35, "cohesive_energy_eV_per_atom": 4.71, "band_gap_eV": 0.0, "states_at_fermi_level_per_eV_per_atom": 0.71, "unenhanced_sommerfeld_coefficient_mJ_per_K2_per_mol_of_atoms": 1.67, "density_g_per_cm3": 9.27, "volume_Å3_per_atom": 24.52, "magnetic_order": "antiferromagnetic", "kind_of_order_is_decided_in_this_method": false, "net_moment_μB_per_formula_unit": 0.0, "dimensions_of_bonding": 3, "is_polar": false, "nearest_neighbours_Å": {"Pd–Pd": 2.87, "Gd–Pd": 2.94}, "neighbours": {"Gd1": "4 Pd (2 at 2.94 and 2 at 3.19 Å) and 8 Gd (2 at 3.51, 2 at 3.55 and 4 at 3.56 Å)", "Gd2": "6 Pd at 2.97 to 3.19 Å and 5 Gd at 3.51 to 3.66 Å", "Pd": "1 Pd at 2.87 Å and 8 Gd at 2.94 to 3.19 Å"}, "lowest_mixture_of_other_formulas": [{"formula": "Gd7Pd3", "space_group": "P6_3mc", "share_of_atoms": 0.5, "formation_energy_eV_per_atom": -0.537}, {"formula": "GdPd", "space_group": "Cmcm", "share_of_atoms": 0.5, "formation_energy_eV_per_atom": -0.849, "structure_is_from": "the Materials Project"}], "energy_above_that_mixture_meV_per_atom": 35}, "structure": {"cell": {"a": 4.024, "b": 8.155, "c": 7.473, "beta": 90.51}, "sites": [["Gd", "2a", 0, 0, 0], ["Gd", "4e", 0.4963, 0.1706, 0.3408], ["Pd", "4e", 0.0046, 0.628, 0.868]], "relaxed_in": "r²SCAN", "before_relaxation": {"source": "a calculated one from the Materials Project", "space_group": "P4/mbm", "cell": {"a": 7.806, "c": 4.022}, "sites": [["Gd", "2a", 0, 0, 0], ["Gd", "4h", 0.1648, 0.6648, 0.5], ["Pd", "4g", 0.3682, 0.8682, 0]]}}, "notes_on_the_results": {"notes": ["The crystal's structure is within 0.1 Å of space group Pbam.", "The crystal's relaxation began in space group P4/mbm with 10 atoms in the primitive cell, and didn't keep that symmetry.", "The formation energy is relative to ferromagnetic hcp Gd and fcc Pd (ferromagnetic in r²SCAN, unlike the real metal; the moments lower it by about 10 meV per atom).", "Another structure of this formula, one built by analogy with a form of Gd₃Ni₂, in space group C2/m, lies 22 meV per atom below the crystal. That structure has a formation energy of −0.680 eV per atom and 25.3 Å³ per atom, and is listed with 10 atoms in its primitive cell. On its own mesh of k-points, that structure's gap is zero in r²SCAN.", "Another structure of this formula, one from the Materials Project in space group P4/mbm, lies 1 meV per atom above the crystal, which counts as a tie, and has nearly the same volume.", "The magnetic order is undecided, since the lowest states are too close to rank with confidence."]}, "run_times": {"relaxation_and_ground_state": ["r²SCAN single point, 8 runs (10 atoms, spin-polarised): from 13 s (32 k-points) to 60 s (192 k-points, light settings) on 4 vCPUs (AMD EPYC), summing to 4.8 min.", "r²SCAN single point, 25 runs (spin-polarised): from 15 s (10 atoms, 180 k-points, light settings) to 5.0 min (40 atoms, 128 k-points) on 16 vCPUs (AMD EPYC), summing to 28 min.", "r²SCAN relaxation, 6 runs (spin-polarised): from 24 s (10 atoms, 160 k-points, 6 steps) to 4.2 min (40 atoms, 48 k-points, 7 steps) on 16 vCPUs (AMD EPYC), summing to 9.9 min.", "r²SCAN single point with band energies (20 atoms, 256 k-points, bands at 154 k-points, spin-polarised): 4.2 min on 16 vCPUs (AMD EPYC).", "Together these used 12 vCPU-hours."]}}